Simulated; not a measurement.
{"formula": "V2CrMn", "space_group": "P4/mmm", "property": "magnetocrystalline anisotropy and orbital moments", "method": {"name": "r²SCAN with spin–orbit coupling, in the projected form, by second variation, summed by tetrahedra", "program": "dft", "known_error": "On 20 ferromagnetic metals in our tests, given their measured structures and orders, it had the measured easy direction for 16 and the anisotropy constant within a factor of two for 10, but another order can reverse its sign. r²SCAN has no unique form for spins that can tilt. On 60 random magnets with small cells, in the DFT code but with smearing, older PAW data and coarser k-meshes, the spin–orbit part in its multicollinear form, which we trust less, differed from the projected form's by a median of 21%, and had the other sign for 6. In the projected form, second variation came within 10% of self-consistent runs for 56 of the 58 of those that had both."}, "notes": ["In the calculated order, spins are opposed in all of the Cr–V pairs at 2.54 Å and in all of the Mn–V pairs at 2.55 Å. The real crystal's pattern can be another.", "The anisotropy is for 0 K, and includes the dipolar energy. We haven't tested the orbital moments against measurements.", "The remaining notes are on the crystal's structure and ground state.", "r²SCAN puts the magnetic metals Cr, Fe and Co too low in energy beside many of their compounds, so one that has been made can seem unstable, most of all where that element is among its competing phases.", "r²SCAN can give a metal moments that are too large, or that the real one lacks, and can choose the wrong order."], "caution": "Some of these results are doubtful; see the notes after them.", "structure": {"cell": {"a": 2.942, "c": 5.872}, "sites": [["V", "2g", 0, 0, 0.2493], ["Cr", "1c", 0.5, 0.5, 0], ["Mn", "1d", 0.5, 0.5, 0.5]], "relaxed_in": "r²SCAN", "starting_structure": "a calculated one from the Open Quantum Materials Database"}, "values": {"anisotropy_constant_MJ_per_m3": -0.0095, "anisotropy_energy_meV_per_magnetic_atom": -0.0008, "easy_plane_at_right_angles_to": "c", "direction_is_clear_of_the_k_point_error": false, "spin_magnetisation_T": 0.15, "orbital_moments_μB": {"spins along c": {"V": -0.022, "Cr": -0.006, "Mn": 0.012}, "spins along a": {"V": -0.022, "Cr": -0.006, "Mn": 0.011}}}, "ground_state": {"method": "r²SCAN", "program": "dft", "energy_above_hull_meV_per_atom": 6, "magnetic_order": "ferrimagnetic"}, "notes_on_the_results": {"notes": ["Spin–orbit coupling is added to the collinear state by second variation. In r²SCAN the spin moments within atomic spheres are V −1.43, Cr 1.77, Mn 2.19 μB. The magnetic atoms are taken to be those of V, Cr and Mn.", "The spins come out lying in the plane at right angles to c. Along c they cost 0.0008 meV per magnetic atom more, so K = −0.0095 MJ/m³, to within about 0.0090 from the k-points and how they are summed. K is too near its error, so which direction is easier isn't settled.", "In meV per magnetic atom, the energy along a less that along c is made of −0.0016 from spin–orbit coupling in second variation with smearing, +0.0004 from removing the smearing and +0.0004 from the dipolar fields between the atoms (without a sample's shape). Half the change in each element's spin–orbit energy is V +0.0011, Cr −0.0022, Mn −0.0004. That splits what two elements cause together equally between them, and would add up to the first part if second order were exact.", "Orbital moments are means over a site's atoms, projected on orthogonalised (Löwdin) atomic orbitals, in second variation, and positive where parallel to the atom's spin.", "The anisotropy field 2|K|/M would be 0.156 T, but no field, magnetic hardness or energy product is given as a value, since K's sign isn't settled.", "The dipolar part is summed over the spin density of the run without spin–orbit coupling. It leaves out each atom's field on itself, taking an atom to be all the points that lie nearest to it. With touching spheres as the atoms, it would be +0.0005 meV per magnetic atom, in place of +0.0004.", "In its projected form, r²SCAN sees the spin density only along the direction that is being tested, so a tilt of the spins away from that direction has no exchange field.", "The finest k-mesh has 9,464 points. The directions' energies are summed on it by tetrahedra, which have no smearing but converge more slowly with the k-mesh. The density, the spin and orbital moments and the elements' shares have a Gaussian smearing of 0.1 eV. The PAW data and the cutoff, of 528 eV, are the defaults of the DFT code.", "The remaining notes are on the crystal's structure and ground state.", "The crystal lies 6 meV per atom above another structure of this formula, one from the Materials Project in space group Fm-3m."]}, "run_times": {"this_property": ["r²SCAN single point (4 atoms, 1,183 k-points, spin-polarised): 16 s on 4 vCPUs (Intel Xeon).", "NumPy and SciPy, dipolar sum over the spin density: 2 s on 4 vCPUs (Intel Xeon).", "r²SCAN single point with force-theorem magnetic anisotropy, continued from the converged state (4 atoms, 1,183 k-points, 9,464-point k-mesh for the non-self-consistent bands, spin-polarised): 2.1 min on 4 vCPUs (Intel Xeon).", "Together these used 9.5 vCPU-minutes."]}}